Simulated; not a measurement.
{"formula": "Na3GaCr2S6", "space_group": "C2/m", "property": "electric field gradients and quadrupole couplings", "method": {"name": "r²SCAN", "program": "dft", "known_error": "In our tests on 74 crystals, none a known magnet or with a U, 83 quadrupole couplings lay typically 10% from the measured ones, but small ones can be far off, and in four salts with nearly degenerate d orbitals Fe's Mössbauer splittings were mostly 1.6 to 3 times too large."}, "notes": ["The gradients are for atoms at rest. Vzz is the tensor's principal value of largest size. A coupling is the size of eQVzz/h, for the isotope's tabulated quadrupole moment Q (Stone, IAEA, INDC(NDS)-0833, 2021). A site's number counts its element's sites in the structure's order.", "The remaining notes are on the crystal's structure and ground state.", "r²SCAN can choose the wrong magnetic order, or give one to a crystal that really has none."], "caution": "The crystal's structure or ground state is in some doubt; see the notes after the results.", "values": {"sites": {"Na1": {"Vzz_1e21_V_per_m2": -0.47, "asymmetry": 0.09, "isotope": "23Na", "quadrupole_coupling_size_MHz": 1.19, "highest_NQR_line_MHz": 0.596}, "Na2": {"Vzz_1e21_V_per_m2": -0.45, "asymmetry": 0.07, "isotope": "23Na", "quadrupole_coupling_size_MHz": 1.14, "highest_NQR_line_MHz": 0.57}, "Ga": {"Vzz_1e21_V_per_m2": 0.69, "asymmetry": 0.3, "Vzz_axis": "at 55° to its shortest bond (to S)", "isotope": "69Ga", "quadrupole_coupling_size_MHz": 2.86, "highest_NQR_line_MHz": 1.45}, "Cr": {"Vzz_1e21_V_per_m2": 0.53, "asymmetry": 0.54, "isotope": "53Cr", "quadrupole_coupling_size_MHz": 1.93, "highest_NQR_line_MHz": 1.01}, "S1": {"Vzz_1e21_V_per_m2": -2.2, "asymmetry": 0.62, "isotope": "33S", "quadrupole_coupling_size_MHz": 3.69, "highest_NQR_line_MHz": 1.96}, "S2": {"Vzz_1e21_V_per_m2": -2.3, "asymmetry": 0.61, "isotope": "33S", "quadrupole_coupling_size_MHz": 3.86, "highest_NQR_line_MHz": 2.04}}}, "structure": {"cell": {"a": 6.205, "b": 10.762, "c": 6.814, "beta": 107.73}, "sites": [["Na", "2a", 0, 0, 0], ["Na", "4g", 0, 0.334, 0], ["Ga", "2d", 0, 0.5, 0.5], ["Cr", "4h", 0, 0.167, 0.5], ["S", "4i", 0.2292, 0, 0.7016], ["S", "8j", 0.2362, 0.3314, 0.7023]], "relaxed_in": "r²SCAN", "starting_structure": "a calculated one from the Alexandria database"}, "ground_state": {"method": "r²SCAN", "program": "dft", "energy_above_hull_meV_per_atom": 39, "magnetic_order": "antiferromagnetic"}, "notes_on_the_results": {"notes": ["By Löwdin's projections, Ga's p orbital along the axis of Vzz holds 0.58 electrons, and the two across it 0.58 each on average. These counts move charge from anions to cations, so they compare only between sites with like neighbours, and to about 0.03 electron. In our tests an imbalance of under 0.2 electron followed the gradient poorly.", "The gradients are those of the magnetic state, whose order, uneven filling of the orbitals or slight distortion can give a site a gradient or an asymmetry that the structure's symmetry forbids. Where it makes a site's atoms differ, the largest is given. Vzz runs from −2.30 to −2.22 at S2. An NQR line leaves out the hyperfine field of that order, which would split it.", "The remaining notes are on the crystal's structure and ground state.", "Without a U, the gap in r²SCAN of a compound with moments on an open d shell can be several times too narrow."]}, "run_times": {"this_property": ["r²SCAN single point with electric field gradients (24 atoms, 96 k-points, spin-polarised): 41 s on 16 vCPUs (Intel Xeon).", "r²SCAN single point (24 atoms, 96 k-points, spin-polarised): 52 s on 16 vCPUs (Intel Xeon).", "Together these used 25 vCPU-minutes."]}}